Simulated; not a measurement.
{"formula": "Li2SrPaCl8", "space_group": "Cmmm", "property": "relaxed structure and formation energy", "method": {"name": "r²SCAN+rVV10", "program": "dft", "known_error": "On compounds of Pa to Cm in our tests, with or without rVV10, it missed over 50 measured formation enthalpies by 0.07 to 0.08 eV per atom and 147 volumes by 2.2% on average. Its competing phases and elements may have used any of our builds. Put on one zero, their energies agreed within 0.13 meV per atom in nine of ten, but about one magnetic run in fifty ended in another state."}, "notes": ["A learned potential took the relaxation's first steps, and DFT finished it. No distortion of lower symmetry was looked for, except any that an order of spins or orbitals brings, so the crystal may be unstable against one.", "The values with spin–orbit coupling rest on a further run, with no atom moved and the spins started along c. All the others leave it out. With Pa to Cm we haven't tested the coupling's effect on the formation energy against measurement, and it can differ much between functionals and between programs.", "The hull is built from a list of measured and predicted phases of these elements, in the same method. Most of those were relaxed by a learned potential and then loosely by DFT, which in a few left the potential's cell as it was.", "In our tests the cohesive energies of Th to Cm missed by up to 1 eV per atom.", "A label such as Cl1 counts that element's sites, in the structure's order.", "Our list of phases has no other structure of this formula, so none was compared.", "Few compounds of Pa have been made, so a missing competing phase is likelier than usual.", "A partly filled 5f shell has several states in r²SCAN, and a calculation can end in one that is up to 0.1 eV per atom above the lowest, with another gap and another ranking of the magnetic orders.", "The moments on protactinium are the spins alone, without the orbital moment, which opposes the spin and is usually as large or larger. The real moments on protactinium, and their order, may be quite different, or they may vanish.", "Protactinium has no stable isotope, so this crystal is radioactive.", "With spin–orbit coupling a gap in r²SCAN+rVV10 is usually too narrow, so it needn't be nearer the real one than the gap without.", "r²SCAN+rVV10 can choose the wrong magnetic order, or give one to a crystal that really has none."], "caution": "Some of these results are doubtful; see the notes after them.", "structure": {"cell": {"a": 8.418, "b": 8.922, "c": 8.631}, "sites": [["Li", "4k", 0, 0, 0.1964], ["Sr", "2b", 0.5, 0, 0], ["Pa", "2c", 0.5, 0, 0.5], ["Cl", "4i", 0, 0.1869, 0], ["Cl", "4j", 0, 0.209, 0.5], ["Cl", "8o", 0.2868, 0, 0.2684]], "relaxed_in": "r²SCAN+rVV10", "before_relaxation": {"source": "a calculated one from the Alexandria database", "space_group": "Cmmm", "cell": {"a": 8.628, "b": 9.15, "c": 8.748}, "sites": [["Li", "4k", 0, 0, 0.1903], ["Sr", "2b", 0.5, 0, 0], ["Pa", "2c", 0.5, 0, 0.5], ["Cl", "4i", 0, 0.1881, 0], ["Cl", "4j", 0, 0.217, 0.5], ["Cl", "8o", 0.2908, 0, 0.2694]]}}, "values": {"formation_energy_eV_per_atom": -2.325, "energy_above_hull_meV_per_atom": 73, "cohesive_energy_eV_per_atom": 4.2, "band_gap_eV": 1.16, "gap_is_direct": false, "least_direct_gap_eV": 1.18, "density_g_per_cm3": 3.16, "volume_Å3_per_atom": 27.01, "magnetic_order": "ferromagnetic", "kind_of_order_is_decided_in_this_method": false, "net_moment_μB_per_formula_unit": 1.0, "formation_energy_with_spin_orbit_eV_per_atom": -2.324, "band_gap_with_spin_orbit_eV": 1.01, "dimensions_of_bonding": 3, "is_polar": false, "nearest_neighbours_Å": {"Li–Cl": 2.38, "Pa–Cl": 2.6, "Sr–Cl": 2.79}, "neighbours": {"Li": "4 Cl (2 at 2.38 and 2 at 2.49 Å) [LiCl₄, with angles of 89, 100 and 151°]", "Sr": "6 Cl (2 at 2.79 and 4 at 2.93 Å) [SrCl₆ octahedron, angles 76 to 104°]", "Pa": "6 Cl (2 at 2.60 and 4 at 2.69 Å) [PaCl₆ octahedron, angles 84 to 96°]", "Cl1": "2 Li at 2.38 Å (91° apart) and 1 Sr at 2.79 Å", "Cl2": "1 Pa at 2.60 Å", "Cl3": "1 Li at 2.49 Å, 1 Pa at 2.69 Å and 1 Sr at 2.93 Å"}, "shortest_distances_of_other_pairs_Å": {"Li–Li": 3.39}, "lowest_mixture_of_other_formulas": [{"formula": "PaCl4", "space_group": "I4_1/a", "share_of_atoms": 0.417, "formation_energy_eV_per_atom": -2.297, "structure_is_by_analogy": true}, {"formula": "LiCl", "space_group": "Fm-3m", "share_of_atoms": 0.333, "formation_energy_eV_per_atom": -2.126, "structure_is_from": "the Materials Project"}, {"formula": "SrCl2", "space_group": "Pnma", "share_of_atoms": 0.25, "formation_energy_eV_per_atom": -2.932, "structure_is_by_analogy": true}], "energy_above_that_mixture_meV_per_atom": 73}, "notes_on_the_results": {"notes": ["Another state ties with parallel spins, which are shown by convention.", "The lowest orders that were compared lie within 1 meV per magnetic atom of each other, so in this method the crystal would order only below about 10 K, if at all, unless other pairs of spins couple more strongly.", "Through its 4 Cl, Li shares an edge with 1 Li, and corners with 4 Sr and 2 Pa. Through its 6 Cl, Sr shares edges with 2 Pa, and corners with 8 Li. Through its 6 Cl, Pa shares edges with 2 Sr, and corners with 4 Li.", "The formation energy is relative to bcc Li, fcc Sr (ferromagnetic in r²SCAN+rVV10, unlike the real metal; the moments lower that metal by about 8 meV per Sr atom), tetragonal Pa and Cl₂ molecules.", "The PaCl₄ in the mixture lies 2 meV per atom below a measured form, which is in space group I4_1/amd (COD 4031206).", "The SrCl₂ in the mixture lies 9 meV per atom below a measured form, which is in space group Fm-3m (COD 1541509).", "The magnetic order is undecided, since the lowest states are too close to rank with confidence.", "The gap depends on the order: in r²SCAN+rVV10 and on the same k-points, another state, with opposed spins and no net moment, has a gap that is 0.06 eV wider.", "The band gap is indirect, from the zone-boundary point k = (0, 0, 0.5) to the zone-boundary point k = (0, 1, 0.5). Both edges of the gap belong to the majority spin. The least direct gap within one spin lies at the zone-boundary point k = (0, 1, 0.5). r²SCAN puts the filled 5f levels of protactinium too high and the empty ones too low, so the real gap may be much wider than r²SCAN's, as it was by 1.5 to 2 eV in our tests of three dioxides. Here k is in the reciprocal axes of the conventional cell."]}, "run_times": {"relaxation_and_ground_state": ["The learned potential PET-MAD, first guess at the structure, which DFT may not use (12 atoms): 10 s on 4 vCPUs (AMD EPYC).", "r²SCAN+rVV10 single point, 3 runs (12 atoms, 32 k-points): from 9 s (light settings) to 37 s (spin-polarised) on 4 vCPUs (Intel Xeon), summing to 61 s.", "r²SCAN+rVV10 single point, 9 runs (spin-polarised): from 8 s (24 atoms, 16 k-points, light settings) to 63 s (24 atoms, 108 k-points) on 16 vCPUs (Intel Xeon), summing to 3.4 min.", "r²SCAN+rVV10 relaxation (12 atoms, 32 k-points, spin-polarised, 5 steps): 16 s on 16 vCPUs (Intel Xeon).", "r²SCAN+rVV10 single point with band energies, 3 runs (12 atoms, spin-polarised): from 16 s (32 k-points, bands at 17 k-points) to 32 s (6×6×6 k-mesh, bands at 58 k-points) on 16 vCPUs (Intel Xeon), summing to 71 s.", "r²SCAN+rVV10+SOC single point with band energies, 2 runs (12 atoms, 32 k-points): 21 s (with a search for the band edges over many further k-points) and 28 s (bands at 17 k-points) on 16 vCPUs (Intel Xeon).", "Together these used 96 vCPU-minutes."]}}